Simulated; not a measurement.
{"formula": "TiTa2O6", "space_group": "C2/m", "property": "orbital make-up of the electronic states", "method": {"name": "r²SCAN+U (U = 1.4 eV on Ti), with Löwdin's projections of the states", "program": "our DFT code", "known_error": "In our tests on eleven compounds of Cr to Ni, VASP's U, which acts on other orbitals than our DFT code's, gave the d states 1 to 9 points more of the valence edge, in one made the lowest empty state another band's, and moved the d states' centre up by up to 0.4 eV and the anion's p down by up to 0.6 in the five where those were compared, while another choice of orbitals often changes a share by 10 to 60% of itself."}, "notes": ["Our DFT code projects the states on free atoms' orbitals, made orthogonal by Löwdin's method, and our own script averages over energy, so counts and shares are approximate.", "A shell's centre is the mean energy of the middle 80% of its filled states, over all its element's atoms, and its marks are the means around their 10% and 90% points. Its count includes its share of the bonds, so a formally empty shell has one too.", "What a shell has below the lowest energy that is counted, as in the 2s bands of N, O and F, is left out, so its count can be short.", "Energies are from the valence-band top, and states are counted down to −12 eV. A shell may have gaps between its marks, so its centre is a mean and needn't be a level. Weight in a distant band can pull a mark far out, and the centre too.", "The U lowers the filled states of the shell that it acts on and raises the empty ones, so these figures depend on its size.", "The shares of the highest filled and the lowest empty state are means over any states that are degenerate with them. Those within 0.3 eV can differ, since a flatter band nearby can outweigh that state.", "The rest of the states lies in shells that aren't named, such as most elements' outer s, or in no orbital, as between the atoms. Most metals' empty p shells aren't projected on, so their neighbours' counts and shares take in part of that weight.", "These states are calculated without spin–orbit coupling, which would split Ta 5d.", "The remaining notes are on the crystal's structure and ground state.", "r²SCAN+U can choose the wrong magnetic order, or give one to a crystal that really has none.", "A U can give moments to a compound with one d electron that really has none, as it does the metal SrVO₃, and VO₂, whose ions really pair."], "caution": "The crystal's structure or ground state is in some doubt; see the notes after the results.", "values": {"filled_shells": {"Ti 3d": {"electrons_per_atom": 2.1, "centre_eV": -4.1, "lower_mark_eV": -7.9, "upper_mark_eV": -0.9}, "Ta 5d": {"electrons_per_atom": 2.5, "centre_eV": -6.48, "lower_mark_eV": -8.5, "upper_mark_eV": -0.8}, "O 2p": {"electrons_per_atom": 4.9, "centre_eV": -6.04, "lower_mark_eV": -8.2, "upper_mark_eV": -4.2}}, "shares_within_0.3_eV_of_the_valence_band_top_percent": {"Ta 5d": 74, "O 2p": 18, "Ti 3d": 5, "the rest": 3}, "shares_within_0.3_eV_of_the_conduction_band_bottom_percent": {"Ta 5d": 70, "Ti 3d": 19, "O 2p": 9, "the rest": 2}, "shares_of_the_highest_filled_state_percent": {"Ta 5d": 75, "O 2p": 21, "Ti 3d": 2, "the rest": 2}, "shares_of_the_lowest_empty_state_percent": {"Ta 5d": 62, "Ti 3d": 28, "O 2p": 8, "the rest": 2}}, "structure": {"cell": {"a": 9.036, "b": 6.807, "c": 7.383, "beta": 114.06}, "sites": [["Ti", "4i", 0.3387, 0, 0.3366], ["Ta", "2a", 0, 0, 0], ["Ta", "2c", 0, 0, 0.5], ["Ta", "4i", 0.323, 0, 0.8147], ["O", "4g", 0, 0.2999, 0], ["O", "4i", 0.0903, 0, 0.2946], ["O", "4i", 0.2253, 0, 0.0228], ["O", "4i", 0.4305, 0, 0.64], ["O", "8j", 0.1702, 0.2099, 0.6703]], "relaxed_in": "r²SCAN+U (U = 1.4 eV on Ti)", "starting_structure": "a calculated one from the Materials Project"}, "ground_state": {"method": "r²SCAN+U", "program": "our DFT code", "energy_above_hull_meV_per_atom": 35, "magnetic_order": "antiferromagnetic"}, "notes_on_the_results": {"notes": ["The remaining notes are on the crystal's structure and ground state.", "The electrons with a U may settle in several states, and this is the lowest that a search found in this cell."]}, "run_times": {"this_property": ["Our DFT code, r²SCAN+U single point with density of states (18 atoms, 180 k-points, 1,089-point k-mesh for the density of states, spin-polarised): 2.6 min on 16 vCPUs (AMD EPYC)."]}}